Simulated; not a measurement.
{"formula": "PbAcPuO6", "space_group": "P-31c", "property": "orbital make-up of the electronic states", "method": {"name": "r²SCAN+U (U = 1 eV on Pu), with Löwdin's projections of the states", "program": "dft", "known_error": "We haven't tested it with a U on an f shell, and without a U another choice of orbitals often changes a share by 10 to 60% of itself, and typically moves a centre by 0.1 eV, or by 0.3 for an early metal's d and 0.7 for a metal's p."}, "notes": ["The DFT code projects the states on free atoms' orbitals, made orthogonal by Löwdin's method, and our own script averages over energy, so counts and shares are approximate.", "A shell's centre is the mean energy of the middle 80% of its filled states, over all its element's atoms, and its marks are the means around their 10% and 90% points. Its count includes its share of the bonds, so a formally empty shell has one too.", "What a shell has below the lowest energy that is counted, as in the 2s bands of N, O and F, is left out, so its count can be short.", "Energies are from the valence-band top, and states are counted down to −12 eV, or −17 for Pb 6s. A shell may have gaps between its marks, so its centre is a mean and needn't be a level. Weight in a distant band can pull a mark far out, and the centre too.", "The U lowers the filled states of the shell that it acts on and raises the empty ones, so these figures depend on its size.", "In reality the 5f states of Pu are much changed by spin–orbit coupling and by correlation, which are left out, so their figures are only a rough guide.", "The shares of the highest filled and the lowest empty state are means over any states that are degenerate with them. Those within 0.3 eV can differ, since a flatter band nearby can outweigh that state.", "The rest of the states lies in shells that aren't named, such as most elements' outer s, or in no orbital, as between the atoms. Most metals' empty p shells aren't projected on, so their neighbours' counts and shares take in part of that weight.", "The d shells of Ac and Pu are wide enough to take in part of the neighbours' states, so their weight in the filled states can be too high.", "The f shell of Ac is empty in the free atom, so its count is mixed in from other states, and its weight in the filled states depends much on the projection.", "These states are calculated without spin–orbit coupling, which would split Pb 6p.", "The remaining notes are on the crystal's structure and ground state.", "With spin–orbit coupling a gap in r²SCAN+U is usually too narrow, so it needn't be nearer the real one than the gap without.", "r²SCAN+U can choose the wrong magnetic order, or give one to a crystal that really has none."], "caution": "The crystal's structure or ground state is in some doubt; see the notes after the results.", "structure": {"cell": {"a": 6.228, "c": 8.956}, "sites": [["Pb", "2b", 0, 0, 0], ["Ac", "2c", "1/3", "2/3", 0.25], ["Pu", "2d", "2/3", "1/3", 0.25], ["O", "12i", 0.0603, 0.3943, 0.6309]], "relaxed_in": "r²SCAN+U (U = 1 eV on Pu)", "starting_structure": "a calculated one from the Alexandria database"}, "values": {"filled_shells": {"Pb 6s": {"electrons_per_atom": 1.8, "centre_eV": -5.74, "lower_mark_eV": -7.0, "upper_mark_eV": -0.7}, "Pb 6p": {"electrons_per_atom": 0.8, "centre_eV": -3.08, "lower_mark_eV": -4.1, "upper_mark_eV": -1.0}, "Ac 6d": {"electrons_per_atom": 1.0, "centre_eV": -2.69, "lower_mark_eV": -4.6, "upper_mark_eV": -1.0}, "Ac 5f": {"electrons_per_atom": 0.4, "centre_eV": -2.17, "lower_mark_eV": -4.6, "upper_mark_eV": -0.8}, "Pu 6d": {"electrons_per_atom": 1.6, "centre_eV": -3.42, "lower_mark_eV": -4.3, "upper_mark_eV": -2.2}, "Pu 5f": {"electrons_per_atom": 4.7, "centre_eV": -2.06, "lower_mark_eV": -3.2, "upper_mark_eV": -1.0}, "O 2p": {"electrons_per_atom": 4.5, "centre_eV": -2.26, "lower_mark_eV": -3.8, "upper_mark_eV": -0.7}}, "shares_within_0.3_eV_of_the_valence_band_top_percent": {"O 2p": 68, "Pb 6s": 13, "Pu 5f": 9, "Pb 6p": 2, "Ac 5f": 1, "Pu 6d": 1, "Ac 6d": 1, "the rest": 7}, "shares_within_0.3_eV_of_the_conduction_band_bottom_percent": {"Pu 5f": 76, "O 2p": 17, "Pb 6p": 3, "Ac 6d": 1, "Ac 5f": 1, "the rest": 2}, "shares_of_the_highest_filled_state_percent": {"O 2p": 69, "Pb 6s": 14, "Pu 5f": 7, "Pu 6d": 1, "Ac 5f": 1, "Ac 6d": 1, "the rest": 7}, "shares_of_the_lowest_empty_state_percent": {"Pu 5f": 73, "Pb 6p": 13, "O 2p": 9, "Ac 6d": 2, "the rest": 3}}, "ground_state": {"method": "r²SCAN+U", "program": "dft", "energy_above_hull_meV_per_atom": 220, "magnetic_order": "antiferromagnetic"}, "notes_on_the_results": {"notes": ["The remaining notes are on the crystal's structure and ground state.", "The ground state's moments on plutonium are the spins alone, without the orbital moments that spin–orbit coupling brings. The real moments on plutonium, and their order, may be quite different, or they may vanish.", "The electrons with a U may settle in several states, and this is the lowest that a search found in this cell.", "The ground state's band edges weren't searched for again with spin–orbit coupling, so its gap with that may be too wide."]}, "run_times": {"this_property": ["r²SCAN+U single point with density of states (36 atoms, 36 k-points, 378-point k-mesh for the density of states, spin-polarised): 6.5 min on 16 vCPUs (Intel Xeon)."]}}